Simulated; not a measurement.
{"material": "amorphous Sc₁O₀.₉₁N₀.₃₉ on GaN", "family": "amorphous insulators on GaN and silicon carbide", "design": {"channel": "GaN", "host": "Sc", "guest": null, "share": 0.1, "nitrogen": 0.3}, "what": "one cell of amorphous Sc₁O₀.₉₁N₀.₃₉", "formula": "Sc46N18O42", "method": "Quenched from the melt with the learned potential PET-MAD, which also gave the vibrations, and relaxed with its cell in r²SCAN (our DFT code). The gap with vibrations is from one snapshot, so its difference from the gap at rest is noisy. A gap is at Γ. It passes over one filled level for every 20 anions, and up to as many empty ones that are spread over fewer than ten atoms. The optical permittivity is from r²SCAN in VASP.", "check_against_measurements": {"summary": "Barriers for holes were compared with 18 photoemission values from three groups, mostly of simple oxides on GaN. A change of insulator within one group's values was 0.63 eV off, against 1.03 eV for predicting no change, but among the metal oxides alone it was hardly better than predicting no change. Barriers for electrons failed the same check (1.6 eV off, no better than no change), and oxynitrides, the interface's own dipole and the other properties are unchecked.", "properties": {"barrier for holes": {"bar": "missed, with an error in a change of 0.63 eV, where 0.5 was allowed and predicting no change gives 1.03", "least_change_taken_as_resolved": "0.65 eV"}}, "failed": {"barrier for electrons": "an error in a change of 1.63 eV, against a bar of 0.50 and 1.60 for predicting no change"}}, "known_limit": "Against 12 measured cases on GaN and SiC, ten of this method's conduction edges were within about 0.8 eV, as often high as low. MgO's was about 3 eV too low, and that of an oxide of Al and Ti 1.5 eV too high. So a change in the barrier for electrons between insulators was no better than predicting none.", "caveats": ["By our own rule, a cell is partly crystallised if its cations' strongest Bragg peak is over half a perfect crystal's. Glassy ones have 0.15 to 0.4 of it, and some lie between.", "The hybrid's gaps of these glasses can miss those of real films by about 2 eV either way. Silica's is 9.9 eV against a measured 8.9 (Afanas'ev and Stesmans, 2000), and MgO's barriers on GaN are 2.3 eV for holes and 0.1 for electrons, against a measured 1.2 and 2.8 (Supardan and colleagues, 2019)."], "quench_ps": 14.1, "partly_crystallised": true, "gap_ev": {"r2scan": 2.7, "hse06": 3.602, "dielectric_dependent_pbe0": 3.859, "dielectric_dependent_pbe0_with_vibrations": 3.79}, "cations": {"Sc": {"anions_around": 5.935, "median_bond_angstrom": 2.165}}, "largest_force_left_ev_angstrom": 0.042, "structure_from_learned_potential": {"lattice_angstrom": [[11.025, 0.0, 0.0], [0.0, 11.025, 0.0], [0.0, 0.0, 11.025]], "sites_fractional": [["O", 0.2354, 0.9045, 0.1223], ["Sc", 0.6231, 0.8495, 0.808], ["O", 0.0155, 0.0266, 0.0722], ["Sc", 0.1286, 0.9619, 0.9388], ["O", 0.8631, 0.777, 0.1556], ["O", 0.4182, 0.723, 0.6024], ["Sc", 0.7336, 0.3741, 0.9416], ["Sc", 0.6545, 0.6283, 0.3519], ["Sc", 0.5759, 0.3854, 0.504], ["Sc", 0.6727, 0.1202, 0.0394], ["Sc", 0.4195, 0.8321, 0.4281], ["Sc", 0.2688, 0.3196, 0.3324], ["Sc", 0.812, 0.1726, 0.2587], ["N", 0.5909, 0.1898, 0.8814], ["O", 0.9648, 0.5706, 0.4573], ["O", 0.0966, 0.13, 0.853], ["Sc", 0.7564, 0.1575, 0.7518], ["N", 0.8506, 0.5137, 0.9778], ["O", 0.8982, 0.8444, 0.5626], ["Sc", 0.8571, 0.4135, 0.4242], ["O", 0.8027, 0.7427, 0.388], ["O", 0.3222, 0.6498, 0.0827], ["Sc", 0.9393, 0.4149, 0.1436], ["Sc", 0.9983, 0.4614, 0.8712], ["O", 0.1705, 0.195, 0.5517], ["O", 0.4089, 0.986, 0.3184], ["N", 0.8084, 0.5162, 0.2476], ["Sc", 0.5339, 0.6133, 0.699], ["O", 0.1212, 0.5867, 0.9075], ["Sc", 0.434, 0.0852, 0.8889], ["Sc", 0.5541, 0.1064, 0.361], ["Sc", 0.9476, 0.6577, 0.2908], ["O", 0.4025, 0.2317, 0.4533], ["Sc", 0.3146, 0.8443, 0.6977], ["O", 0.1477, 0.3741, 0.7364], ["O", 0.5181, 0.9973, 0.5107], ["N", 0.317, 0.6891, 0.3538], ["O", 0.583, 0.3892, 0.0564], ["Sc", 0.2067, 0.4986, 0.0511], ["Sc", 0.8343, 0.9025, 0.2915], ["Sc", 0.853, 0.8986, 0.0093], ["N", 0.3643, 0.4077, 0.9291], ["Sc", 0.9571, 0.1834, 0.9795], ["Sc", 0.2994, 0.3181, 0.6087], ["O", 0.9205, 0.1032, 0.6328], ["Sc", 0.835, 0.666, 0.5643], ["O", 0.8835, 0.2915, 0.8266], ["Sc", 0.6486, 0.4077, 0.2243], ["N", 0.6905, 0.7238, 0.6808], ["N", 0.0575, 0.8152, 0.3073], ["Sc", 0.366, 0.0394, 0.1542], ["N", 0.3204, 0.4095, 0.1889], ["O", 0.1728, 0.6596, 0.6166], ["Sc", 0.755, 0.6467, 0.0879], ["N", 0.805, 0.2603, 0.0902], ["O", 0.9849, 0.8575, 0.881], ["O", 0.0991, 0.8869, 0.6795], ["N", 0.9607, 0.3366, 0.5557], ["N", 0.6935, 0.991, 0.6929], ["N", 0.7371, 0.771, 0.9355], ["Sc", 0.7766, 0.625, 0.8253], ["N", 0.6236, 0.4954, 0.8323], ["N", 0.4409, 0.4535, 0.6271], ["O", 0.7135, 0.0168, 0.3822], ["O", 0.719, 0.5169, 0.5095], ["O", 0.6927, 0.2783, 0.363], ["Sc", 0.5032, 0.5517, 0.9767], ["Sc", 0.5045, 0.3472, 0.7845], ["Sc", 0.0662, 0.4897, 0.5859], ["Sc", 0.4224, 0.3043, 0.0766], ["N", 0.0764, 0.3491, 0.0066], ["O", 0.4505, 0.9538, 0.7613], ["Sc", 0.2792, 0.0737, 0.451], ["Sc", 0.0961, 0.9941, 0.2429], ["O", 0.5253, 0.1605, 0.1771], ["Sc", 0.0036, 0.1686, 0.4577], ["O", 0.0799, 0.5714, 0.184], ["Sc", 0.4156, 0.5709, 0.239], ["O", 0.8193, 0.0623, 0.9092], ["O", 0.9356, 0.0573, 0.3128], ["O", 0.2838, 0.9086, 0.5297], ["Sc", 0.9255, 0.9388, 0.7106], ["Sc", 0.0959, 0.7228, 0.7928], ["O", 0.1094, 0.0136, 0.4328], ["Sc", 0.6879, 0.8936, 0.5275], ["O", 0.9392, 0.5945, 0.7208], ["N", 0.5813, 0.6179, 0.1502], ["Sc", 0.3709, 0.8, 0.9845], ["O", 0.2305, 0.1433, 0.2738], ["O", 0.314, 0.1577, 0.0088], ["O", 0.6227, 0.2506, 0.6413], ["O", 0.9505, 0.2949, 0.306], ["Sc", 0.1003, 0.8443, 0.5], ["O", 0.219, 0.4345, 0.4794], ["O", 0.4789, 0.7082, 0.8602], ["O", 0.5841, 0.7765, 0.4224], ["Sc", 0.0262, 0.2357, 0.6991], ["Sc", 0.2228, 0.2801, 0.8905], ["Sc", 0.3189, 0.5901, 0.5192], ["N", 0.5284, 0.4795, 0.3543], ["N", 0.2384, 0.8289, 0.8676], ["O", 0.4693, 0.9587, 0.0181], ["Sc", 0.1959, 0.7316, 0.2169], ["O", 0.7606, 0.0031, 0.1467], ["O", 0.3708, 0.2053, 0.7442], ["Sc", 0.5316, 0.0881, 0.6564]]}, "structure_after_r2scan": {"lattice_angstrom": [[10.865, 0.135, 0.411], [0.135, 10.86, 0.017], [0.411, 0.017, 11.198]], "sites_fractional": [["O", 0.262, 0.9088, 0.1543], ["Sc", 0.6071, 0.8665, 0.8365], ["O", 0.0027, 0.0077, 0.0447], ["Sc", 0.09, 0.9571, 0.8581], ["O", 0.8405, 0.7817, 0.1648], ["O", 0.3812, 0.6802, 0.6741], ["Sc", 0.7194, 0.387, 0.9433], ["Sc", 0.6467, 0.6131, 0.3736], ["Sc", 0.58, 0.3624, 0.5045], ["Sc", 0.6542, 0.1214, 0.0559], ["Sc", 0.4428, 0.8109, 0.3666], ["Sc", 0.3514, 0.336, 0.3277], ["Sc", 0.8361, 0.18, 0.2469], ["N", 0.5843, 0.2302, 0.9126], ["O", 0.9608, 0.5507, 0.4439], ["O", 0.1064, 0.1442, 0.8441], ["Sc", 0.7508, 0.1552, 0.7684], ["N", 0.842, 0.5229, 0.9752], ["O", 0.941, 0.8125, 0.5636], ["Sc", 0.8612, 0.3959, 0.4201], ["O", 0.7825, 0.743, 0.4108], ["O", 0.324, 0.6581, 0.0734], ["Sc", 0.9298, 0.4281, 0.127], ["Sc", 0.9908, 0.4561, 0.8562], ["O", 0.1968, 0.1667, 0.5581], ["O", 0.4425, 0.9932, 0.3028], ["N", 0.7866, 0.5179, 0.249], ["Sc", 0.5564, 0.6121, 0.6629], ["O", 0.1189, 0.5808, 0.8877], ["Sc", 0.4384, 0.1073, 0.8927], ["Sc", 0.5893, 0.0879, 0.3574], ["Sc", 0.9292, 0.6524, 0.2861], ["O", 0.4467, 0.2142, 0.4774], ["Sc", 0.3217, 0.8502, 0.7052], ["O", 0.1408, 0.365, 0.718], ["O", 0.5101, 0.9828, 0.5087], ["N", 0.3105, 0.6795, 0.3473], ["O", 0.5693, 0.4756, 0.0763], ["Sc", 0.2007, 0.5057, 0.0367], ["Sc", 0.8357, 0.9043, 0.3112], ["Sc", 0.8498, 0.8858, 0.0077], ["N", 0.3587, 0.4286, 0.9159], ["Sc", 0.9524, 0.1871, 0.9667], ["Sc", 0.3097, 0.3104, 0.6052], ["O", 0.9206, 0.0758, 0.7087], ["Sc", 0.8464, 0.6546, 0.5664], ["O", 0.8703, 0.2931, 0.8344], ["Sc", 0.6455, 0.3797, 0.2225], ["N", 0.709, 0.7416, 0.6886], ["N", 0.042, 0.8061, 0.3002], ["Sc", 0.3664, 0.071, 0.1647], ["N", 0.3149, 0.4244, 0.1784], ["O", 0.1572, 0.6436, 0.5877], ["Sc", 0.7137, 0.6596, 0.1114], ["N", 0.7894, 0.2731, 0.0923], ["O", 0.9478, 0.8275, 0.8489], ["O", 0.1301, 0.8852, 0.6813], ["N", 0.9801, 0.3042, 0.5265], ["N", 0.6818, 0.993, 0.6981], ["N", 0.7109, 0.7729, 0.9578], ["Sc", 0.7764, 0.6391, 0.8382], ["N", 0.6199, 0.5111, 0.8207], ["N", 0.4488, 0.4467, 0.6187], ["O", 0.7286, 0.9935, 0.4303], ["O", 0.711, 0.504, 0.5218], ["O", 0.7075, 0.2642, 0.3638], ["Sc", 0.4753, 0.5778, 0.9395], ["Sc", 0.5076, 0.3596, 0.777], ["Sc", 0.0752, 0.4726, 0.5644], ["Sc", 0.4277, 0.3318, 0.058], ["N", 0.0678, 0.3496, 0.9956], ["O", 0.4422, 0.9744, 0.7652], ["Sc", 0.3105, 0.0511, 0.451], ["Sc", 0.0929, 0.9664, 0.2227], ["O", 0.5142, 0.2145, 0.1904], ["Sc", 0.0744, 0.1884, 0.3945], ["O", 0.0647, 0.573, 0.1701], ["Sc", 0.4298, 0.5756, 0.2212], ["O", 0.7851, 0.05, 0.9349], ["O", 0.952, 0.0605, 0.3087], ["O", 0.3073, 0.8736, 0.513], ["Sc", 0.8677, 0.906, 0.7001], ["Sc", 0.0941, 0.7048, 0.7635], ["O", 0.1429, 0.9994, 0.4032], ["Sc", 0.6556, 0.8661, 0.5429], ["O", 0.9404, 0.5773, 0.7136], ["N", 0.5648, 0.707, 0.2375], ["Sc", 0.3489, 0.8307, 0.9966], ["O", 0.2556, 0.1741, 0.2972], ["O", 0.3165, 0.1815, 0.014], ["O", 0.6323, 0.25, 0.654], ["O", 0.9656, 0.3072, 0.2804], ["Sc", 0.1242, 0.832, 0.4934], ["O", 0.2429, 0.4222, 0.4742], ["O", 0.472, 0.7492, 0.8756], ["O", 0.5383, 0.7187, 0.4951], ["Sc", 0.0439, 0.2057, 0.672], ["Sc", 0.2199, 0.2844, 0.8818], ["Sc", 0.3332, 0.5922, 0.5214], ["N", 0.5151, 0.4563, 0.3476], ["N", 0.2242, 0.838, 0.8784], ["O", 0.49, 0.9909, 0.0203], ["Sc", 0.1932, 0.7106, 0.2205], ["O", 0.7224, 0.0347, 0.2054], ["O", 0.378, 0.2176, 0.7507], ["Sc", 0.5265, 0.0953, 0.6417]]}, "run_times": ["r²SCAN and HSE06 on the channel's crystal in our DFT code (4 atoms): 11 s on 16 vCPUs (Intel Xeon).", "melt, quench and vibrations of the glass with PET-MAD, 6 runs (106 atoms): 2,208 to 2,354 s each on 4 vCPUs (AMD EPYC).", "r²SCAN relaxation of the glass in our DFT code, 6 runs (106 atoms): 88 to 335 s each on 16 vCPUs (AMD EPYC, Intel Xeon).", "levels of the glass in our DFT code, once with HSE06 and twice with dielectric-dependent PBE0, 6 runs (106 atoms): 229 to 548 s each on 16 vCPUs (AMD EPYC, Intel Xeon).", "melt and quench of the insulator on the channel with PET-MAD, 10 runs (291 atoms): 868 to 1,673 s each on 16 vCPUs (AMD EPYC, Intel Xeon).", "r²SCAN relaxation of the stack in our DFT code, 10 runs (381 atoms): 395 to 1,071 s each on 16 vCPUs (AMD EPYC)."]}